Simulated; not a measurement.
{"formula": "Ga8As7P", "space_group": "F-43m", "property": "pair of antisites", "of": {"defect": "As and Ga on each other's sites", "charge": 0}, "method": {"name": "r²SCAN supercell, relaxed in a fixed cell", "program": "dft", "known_error": "It wasn't checked against measurement; in seven tests a larger cell changed it by up to 0.34 eV, and may change it by more where the two atoms aren't neighbours or leave their sites."}, "notes": ["Two nearby atoms of unlike elements, from among As and Ga, were exchanged in a supercell of 64 atoms that repeats every 11.3 Å, and all atoms were relaxed in the fixed cell.", "Only the neutral defect was calculated, though in a crystal with a gap a charged one may cost less.", "An element's sites are numbered in the order in which the structure lists them.", "The remaining notes are on the crystal's structure and ground state.", "The gap in r²SCAN is typically 20 to 30% too narrow, by our tests."], "structure": {"cell": {"a": 11.278}, "sites": [["Ga", "16e", 0.1251, 0.1251, 0.1251], ["Ga", "16e", 0.6227, 0.6227, 0.6227], ["As", "4a", 0, 0, 0], ["As", "24g", -0.0001, 0.25, 0.25], ["P", "4b", 0.5, 0.5, 0.5]], "relaxed_in": "r²SCAN", "starting_structure": "an ordered model of a disordered alloy, made by putting other elements into a structure from the Materials Project or the Crystallography Open Database and relaxing it with the learned potential PET-OMat"}, "values": {"energy_to_exchange_two_nearby_atoms_eV": 2.6}, "ground_state": {"method": "r²SCAN", "program": "dft", "energy_above_hull_meV_per_atom": 3, "magnetic_order": "none"}, "notes_on_the_results": {"notes": ["The cheapest pair is As2–Ga1 (2.44 Å), whose exchange takes 2.60 eV.", "The mean distance to the atoms that were nearest to each site goes from 2.45 to 2.40 Å with Ga on As2's site (1 As and 3 Ga) and from 2.44 to 2.48 Å with As on Ga1's site (3 As and 1 Ga).", "The crystal's gap in r²SCAN is 1.10 eV, and the swap leaves no level deep in it, and no free electrons or holes.", "A learned potential (PET-OMat) gave DFT its first guesses, and found no other low minimum by pushing the atoms around this pair, leaving aside any in which it goes back. Also relaxed: As1–Ga1 (2.44 Å), 0.08 eV higher; As2–Ga2 (2.46 Å), 0.23 eV higher. A further pair was relaxed only with that potential, which puts As1–Ga2 (4.68 Å) higher, though it can misrank them."]}, "run_times": {"this_property": ["The learned potential PET-OMat, relaxations of a supercell with an antisite pair (64 atoms, 4 defect positions): 22 s on 16 vCPUs (Intel Xeon).", "r²SCAN relaxation in a fixed cell, 4 runs (64 atoms, 4 k-points): from 20 s (5 steps) to 29 s (4 steps) on 16 vCPUs (AMD EPYC), summing to 1.7 min.", "r²SCAN single point, 8 runs (64 atoms): from 25 s (4 k-points, spin-polarised) to 80 s (3×3×3 k-mesh) on 16 vCPUs (AMD EPYC), summing to 5.7 min.", "r²SCAN single point, 2 runs (16 atoms): 7 s (16 k-points) and 14 s (108 k-points) on 4 vCPUs (AMD EPYC).", "Together these used 2.1 vCPU-hours.", "Its runs, timed or not, include those on the perfect crystal."]}}